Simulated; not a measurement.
{"formula": "KAlTe2", "space_group": "C2/c", "property": "electric field gradients and quadrupole couplings", "method": {"name": "r²SCAN+rVV10", "program": "dft", "known_error": "In our tests on 74 crystals, 83 quadrupole couplings of various elements lay typically 10% from the measured ones, and within 25% four times in five, though small ones can be far off."}, "notes": ["The gradients are for atoms at rest. Vzz is the tensor's principal value of largest size. A coupling is the size of eQVzz/h, for the isotope's tabulated quadrupole moment Q (Stone, IAEA, INDC(NDS)-0833, 2021). A site's number counts its element's sites in the structure's order.", "Spin–orbit coupling is left out, which can move the gradients at and beside Te. In our tests it moved some heavy elements' by next to nothing, and Bi's in Bi₂Se₃ by over half.", "The remaining notes are on the crystal's structure and ground state.", "A real form can lie above another if it is made at high pressure or temperature. DFT can also misrank two forms, as r²SCAN puts rutile above anatase, and hcp Co above bcc.", "The gap in r²SCAN+rVV10 is typically 20 to 30% too narrow, by our tests."], "caution": "The crystal's structure or ground state is in some doubt; see the notes after the results.", "values": {"sites": {"K1": {"Vzz_1e21_V_per_m2": -0.44, "asymmetry": 0.54, "isotope": "39K", "quadrupole_coupling_size_MHz": 0.645, "highest_NQR_line_MHz": 0.338}, "K2": {"Vzz_1e21_V_per_m2": -0.26, "asymmetry": 0.05, "isotope": "39K", "quadrupole_coupling_size_MHz": 0.384, "highest_NQR_line_MHz": 0.192}, "Al1": {"Vzz_1e21_V_per_m2": 0.39, "asymmetry": 0.22, "Vzz_axis": "towards a neighbouring Te", "isotope": "27Al", "quadrupole_coupling_size_MHz": 1.38, "highest_NQR_line_MHz": 0.41}, "Al2": {"Vzz_1e21_V_per_m2": 0.42, "asymmetry": 0.26, "Vzz_axis": "towards a neighbouring Te", "isotope": "27Al", "quadrupole_coupling_size_MHz": 1.5, "highest_NQR_line_MHz": 0.443}, "Te1": {"Vzz_1e21_V_per_m2": -27.3, "asymmetry": 0.59}, "Te2": {"Vzz_1e21_V_per_m2": -27.1, "asymmetry": 0.6}, "Te3": {"Vzz_1e21_V_per_m2": -30.8, "asymmetry": 0.55}, "Te4": {"Vzz_1e21_V_per_m2": -28.4, "asymmetry": 0.74}, "Te5": {"Vzz_1e21_V_per_m2": -27.2, "asymmetry": 0.59}}}, "structure": {"cell": {"a": 11.81, "b": 11.813, "c": 16.384, "beta": 100.34}, "sites": [["K", "8f", 0.0343, 0.1864, 0.3884], ["K", "8f", 0.2174, 0.4373, 0.1177], ["Al", "8f", 0.101, 0.1892, 0.6597], ["Al", "8f", 0.1461, 0.4364, 0.8397], ["Te", "4e", 0, 0.4277, 0.25], ["Te", "4e", 0, 0.9463, 0.25], ["Te", "8f", 0.0479, 0.3129, 0.9399], ["Te", "8f", 0.2032, 0.0622, 0.5627], ["Te", "8f", 0.2407, 0.1873, 0.2503]], "relaxed_in": "r²SCAN+rVV10", "starting_structure": "a calculated one from the Materials Project"}, "ground_state": {"method": "r²SCAN+rVV10", "program": "dft", "energy_above_hull_meV_per_atom": 10, "magnetic_order": "none"}, "notes_on_the_results": {"notes": ["By Löwdin's projections, Al1's p orbital along the axis of Vzz holds 0.59 electrons, and the two across it 0.63 each on average; Al2's p orbital along the axis of Vzz holds 0.59 electrons, and the two across it 0.63 each on average. These counts move charge from anions to cations, so they compare only between sites with like neighbours, and to about 0.03 electron. In our tests an imbalance of under 0.2 electron followed the gradient poorly.", "The remaining notes are on the crystal's structure and ground state.", "The crystal lies 10 meV per atom above another structure of this formula, one from the Materials Project in space group I4/mcm."]}, "run_times": {"this_property": ["r²SCAN+rVV10 single point with electric field gradients (32 atoms, 48 k-points): 30 s on 16 vCPUs (AMD EPYC).", "r²SCAN+rVV10 single point (32 atoms, 48 k-points): 67 s on 16 vCPUs (AMD EPYC).", "Together these used 26 vCPU-minutes."]}}